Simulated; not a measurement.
{"formula": "LaFeO3", "space_group": "R-3c", "property": "altermagnetism and spin splitting", "method": {"name": "r²SCAN+U (U = 2.5 eV on Fe)", "program": "dft", "known_error": "Its classing of a given order agreed with a second analysis for all 137 antiferromagnets in our tests, and r²SCAN overstated the largest splitting by 40% in the one metal that we set against photoemission (Yang et al., arXiv:2405.12575)."}, "notes": ["In the calculated order, spins are opposed in all of the Fe–Fe pairs at 3.93 Å and in none at 5.53 Å. The real crystal's pattern can be another.", "A mean splitting is over a k-mesh with points where symmetry allows no splitting, which in our tests made it typically 5% too low, and can hide most of a small one.", "The remaining notes are on the crystal's structure and ground state.", "A real form can lie above another if it is made at high pressure or temperature. DFT can also misrank two forms, as r²SCAN puts rutile above anatase, and hcp Co above bcc.", "In our tests on oxides, the gap in r²SCAN with a U missed measured ones by 0.5 eV on average, and was about as often too wide as too narrow.", "r²SCAN+U can choose the wrong magnetic order, or give one to a crystal that really has none."], "structure": {"cell": {"a": 5.596, "c": 13.454}, "sites": [["La", "6a", 0, 0, 0.25], ["Fe", "6b", 0, 0, 0], ["O", "18e", 0.4301, 0, 0.25]], "relaxed_in": "r²SCAN+U (U = 2.5 eV on Fe)", "starting_structure": "a measured one from the Crystallography Open Database"}, "values": {"is_altermagnet": true, "largest_spin_moment_within_a_sphere_μB": 3.92, "wave_type": "g", "mean_splitting_in_the_top_1_eV_of_filled_states_eV": 0.018, "mean_splitting_in_the_bottom_1_eV_of_empty_states_eV": 0.01, "largest_splitting_in_those_filled_states_eV": 0.111, "is_clearly_below_other_sorts_of_order": true, "best_other_order_less_best_altermagnet_meV_per_magnetic_atom": 74}, "measured": ["Measured on LaFeO3 (orthorhombic perovskite, Pnma): ordered moment 3.9 μB (for Fe)."], "ground_state": {"method": "r²SCAN+U", "program": "dft", "energy_above_hull_meV_per_atom": 6, "magnetic_order": "antiferromagnetic"}, "notes_on_the_results": {"notes": ["It is an altermagnet, of g-wave type. No translation or inversion takes one spin's atoms to the other's, but a twofold rotation does. So the two spins' bands are split, with a sign that changes across four surfaces through Γ. Of the orders that were searched, the best that isn't an altermagnet lies 74 meV per Fe higher. That compares the best order of each sort on the structure and k-points of the search's rougher runs, and so leaves out what each gains by relaxing. An order that alternates from cell to cell is no altermagnet. For each of the 3 distinct ways to double the cell, the one that is most like this order was also run, with no atom moved from this order's own relaxed structure. The lowest of those, which alternates across the (012) planes, lies 78 meV per Fe higher. The energy that is given for the best other order counts the lowest of the doubled cells too.", "The splittings leave out spin–orbit coupling, and are between each band and the same band of the other spin at its k-point. The largest splitting found in the top 1 eV of the filled states is 0.11 eV, between −1.10 and −0.99 eV from the valence top, at a point near k = (0.5, 0.08, 0.17). Bands are paired in order of energy, which understates a splitting where they cross. Here k is in the reciprocal axes of the conventional cell.", "The remaining notes are on the crystal's structure and ground state.", "The crystal lies 6 meV per atom above another structure of this formula, a measured one (COD 1561805) in space group Pnma."]}, "run_times": {"this_property": ["r²SCAN+U single point, 2 runs (spin-polarised): 10 s (10 atoms, 6×6×6 k-mesh) and 16 s (20 atoms, 108 k-points) on 4 vCPUs (AMD EPYC).", "r²SCAN+U single point, 2 runs (20 atoms, 108 k-points, spin-polarised): 12 to 15 s each on 16 vCPUs (AMD EPYC).", "Together these used 8.9 vCPU-minutes."]}}